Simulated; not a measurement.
{"formula": "Ce", "space_group": "Fm-3m", "property": "Bader charges", "method": {"name": "r²SCAN, with Bader's analysis of the density", "program": "our DFT code", "known_error": "In our tests on over 100 crystals, our DFT code's and VASP's mean charges of an element differed by 0.01 e in the median, and by about 0.3 e at most, in perchlorates, where our DFT code's match a calculation with all the electrons."}, "notes": ["A Bader charge is not an oxidation state: in a salt it's usually smaller, and in an alloy it also counts how the atoms share the space.", "Our own script averages the atoms' charges, and gives any maximum of the density on a bond between two like atoms of a non-metal or metalloid to those atoms.", "Electrons between the atoms, as in an electride, count as an atom's unless the density has a maximum there.", "The remaining notes are on the crystal's structure and ground state.", "r²SCAN leaves the 4f electron of trivalent Ce at the Fermi level, which can make an insulator a metal. A partly filled 4f shell has several states in r²SCAN, and a calculation can end in one that is up to 0.1 eV per atom above the lowest."], "caution": "The crystal's structure or ground state is in some doubt; see the notes after the results.", "values": {"mean_charges_e": {"Ce": 0.0}, "mean_basin_volumes_Å3": {"Ce": 25.4}}, "structure": {"cell": {"a": 4.664}, "sites": [["Ce", "4a", 0, 0, 0]], "relaxed_in": "r²SCAN", "starting_structure": "a measured one from the Crystallography Open Database"}, "ground_state": {"method": "r²SCAN", "program": "our DFT code", "energy_above_hull_meV_per_atom": 0, "magnetic_order": "none"}, "notes_on_the_results": {"notes": ["The remaining notes are on the crystal's structure and ground state.", "Its volume ends 26% smaller and its cell's a ends 10% shorter than in the measured structure from which it began, which is beyond the usual error."]}, "run_times": {"this_property": ["Our DFT code, r²SCAN single point with Bader charges (1 atom, 20×20×20 k-mesh): 6 s on 4 vCPUs (AMD EPYC)."]}}